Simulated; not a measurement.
{"formula": "Ta2IrGa3", "space_group": "P6_3/mmc", "property": "Mössbauer parameters", "of": {"nucleus": "193Ir"}, "method": {"name": "r²SCAN", "program": "dft", "known_error": "These runs use's own PAW data, which differ from the ground state's."}, "notes": ["Spin–orbit coupling is left out, which can move the gradients at and beside Ta and Ir. In our tests it moved some heavy elements' by next to nothing, and Bi's in Bi₂Se₃ by over half."], "values": {"sites": {"Ir": {"isomer_shift_mm_per_s": -0.08, "quadrupole_splitting_mm_per_s": 0.39, "Vzz_1e21_V_per_m2": 2.51, "asymmetry": 0, "Vzz_axis": "along c"}}}, "structure": {"cell": {"a": 5.106, "c": 8.06}, "sites": [["Ta", "4f", "1/3", "2/3", 0.0727], ["Ir", "2a", 0, 0, 0], ["Ga", "6h", 0.828, 0.656, 0.25]], "relaxed_in": "r²SCAN", "starting_structure": "a calculated one from the Alexandria database"}, "ground_state": {"method": "r²SCAN", "program": "dft", "energy_above_hull_meV_per_atom": 35, "magnetic_order": "none"}, "notes_on_the_results": {"notes": ["The parameters are for atoms at rest. Velocities are for the γ ray of 73 keV. The splitting has the sign of eQVzz, for the ground level's tabulated quadrupole moment Q of +751 mb (Stone, IAEA, INDC(NDS)-0833, 2021).", "By Löwdin's projections in the DFT code, Ir's d orbitals hold 8.05 electrons, and dxy + dx²−y² − (dxz + dyz)/2 − dz² is −0.14, with z along the axis of Vzz. These counts move charge from anions to cations, so they compare only between sites with like neighbours, and to about 0.03 electron. A positive imbalance makes Vzz more positive, but uneven p orbitals, which aren't counted, often outweigh it.", "The isomer shift is against Ir metal, from the density at the nucleus by a straight line that is fitted to the measured shifts of 7 sites. So few sites make the known error itself unsure, and five of them are complex ions, which we calculated in salts of our own choice."]}, "run_times": {"this_property": ["r²SCAN single point with electric field gradients (12 atoms, 1,352 k-points): 1.7 min on 4 vCPUs (Intel Xeon).", "r²SCAN single point with electric field gradients on a coarser k-mesh as a check (12 atoms, 600 k-points): 26 s on 4 vCPUs (Intel Xeon).", "r²SCAN single point (12 atoms, 600 k-points): 34 s on 4 vCPUs (AMD EPYC).", "Together these used 11 vCPU-minutes."]}}